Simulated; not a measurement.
{"series": "Core levels of the products of the adsorption of the monoaminosilanes on Mo(110), with half a layer of O in threefold hollows (2×1)", "what_changes": "the amino group", "about": "These values are gathered from the members' own records, and the series may have further members that aren't given here. A pair of members is compared in the methods that have both. The methods disagree on it if two put it in opposite orders, each by more than any stated margin, and it's otherwise too close to tell if one is within that margin. Signs are counted likewise. A percentage is null where the mean size is within the margin. Agreement between methods doesn't show that they're right.", "quantities": [{"quantity": "Si 2p3/2 binding energy from the Fermi level, in eV", "methods_and_checks": ["Plane-wave PAW DFT in VASP 6.6.1, as the difference of total energies with and without a core hole, corrected on a surface for the hole's periodic images. Each functional takes the same structure, which r²SCAN+rVV10 in our DFT code relaxed, mostly from a learned potential's proposal. Each element's binding energies are tied to one measured line, so the functionals' agreement on their size shows little, and it's their changes between members that test them. The runs have a frozen core, and on our test molecules r²SCAN's 2p shifts of Al, Si, P and S were on average 6 to 7% larger than all-electron PySCF's, by up to 0.6 eV, and some metals' were off by as large a share or more. A small shift whose initial- and final-state parts nearly cancel can be off by a larger one. A member with unlike atoms of an element gives the sort that its note names. Unless the quantity names an element, that atom can be of another element from one member to the next, as the one that binds comes first. Outside metals each face has its own zero, its vacuum level, so a change of binding energy between faces includes that of their potentials, and spectra wouldn't show it as it stands. Members can differ in their site and coverage, and their own records have the known errors."], "members": [{"member": "SiH3(NMe2)", "note": "2p3/2 of Si in C2H8NSi, bonded to 2 H and N, and to O of the surface; its sort is unchecked against measurements", "r²SCAN": 101.81, "RPBE": 101.76, "PBEsol": 101.67}, {"member": "SiH3(NiPr2)", "note": "2p3/2 of Si in C6H16NSi, bonded to 2 H and N, and to O of the surface; its sort is unchecked against measurements", "r²SCAN": 101.28, "RPBE": 101.27, "PBEsol": 101.17}, {"member": "SiH3(NSi2H6)", "note": "2p3/2 of Si in H6NSi3, bonded to 2 H and N, and to Mo of the surface; its sort is unchecked against measurements", "r²SCAN": 99.88, "RPBE": 99.95, "PBEsol": 99.96}], "agreement": {"margin": 0.1, "all methods": {"on_each_member's_sign": {"agree": 3, "disagree": 0}, "on_each_pair's_order": {"agree": 3, "disagree": 0}}, "RPBE against r²SCAN": {"on_each_member's_sign": {"agree": 3, "disagree": 0}, "on_each_pair's_order": {"agree": 3, "disagree": 0}, "mean_difference": 0.00333, "mean_absolute_difference_as_percent_of_the_mean_size": 0.0, "mean_absolute_difference_in_changes_between_members_as_percent_of_their_mean_size": 6.2}, "PBEsol against r²SCAN": {"on_each_member's_sign": {"agree": 3, "disagree": 0}, "on_each_pair's_order": {"agree": 3, "disagree": 0}, "mean_difference": -0.0567, "mean_absolute_difference_as_percent_of_the_mean_size": 0.1, "mean_absolute_difference_in_changes_between_members_as_percent_of_their_mean_size": 11.4}}}, {"quantity": "shift of the named atom's line from the free molecule's, in eV", "methods_and_checks": ["Plane-wave PAW DFT in VASP 6.6.1, as the difference of total energies with and without a core hole, corrected on a surface for the hole's periodic images. Each functional takes the same structure, which r²SCAN+rVV10 in our DFT code relaxed, mostly from a learned potential's proposal. Each element's binding energies are tied to one measured line, so the functionals' agreement on their size shows little, and it's their changes between members that test them. The runs have a frozen core, and on our test molecules r²SCAN's 2p shifts of Al, Si, P and S were on average 6 to 7% larger than all-electron PySCF's, by up to 0.6 eV, and some metals' were off by as large a share or more. A small shift whose initial- and final-state parts nearly cancel can be off by a larger one. A member with unlike atoms of an element gives the sort that its note names. Unless the quantity names an element, that atom can be of another element from one member to the next, as the one that binds comes first. Outside metals each face has its own zero, its vacuum level, so a change of binding energy between faces includes that of their potentials, and spectra wouldn't show it as it stands. Members can differ in their site and coverage, and their own records have the known errors."], "members": [{"member": "SiH3(NMe2)", "note": "2p3/2 of Si in C2H8NSi, bonded to 2 H and N, and to O of the surface; counted from free SiH3(NMe2)'s Si bonded to 3 H and N; its sort is unchecked against measurements", "r²SCAN": 0.2, "RPBE": 0.0, "PBEsol": 0.14}, {"member": "SiH3(NiPr2)", "note": "2p3/2 of Si in C6H16NSi, bonded to 2 H and N, and to O of the surface; counted from free SiH3(NiPr2)'s Si bonded to 3 H and N; its sort is unchecked against measurements", "r²SCAN": -0.04, "RPBE": -0.18, "PBEsol": -0.06}, {"member": "SiH3(NSi2H6)", "note": "2p3/2 of Si in H6NSi3, bonded to 2 H and N, and to Mo of the surface; counted from free SiH3(NSi2H6)'s Si bonded to 3 H and N; its sort is unchecked against measurements", "r²SCAN": -2.19, "RPBE": -2.23, "PBEsol": -1.99}], "agreement": {"margin": 0.1, "all methods": {"on_each_member's_sign": {"agree": 1, "disagree": 0, "too_close_to_tell": 2}, "on_each_pair's_order": {"agree": 3, "disagree": 0}}, "RPBE against r²SCAN": {"on_each_member's_sign": {"agree": 1, "disagree": 0, "too_close_to_tell": 2}, "on_each_pair's_order": {"agree": 3, "disagree": 0}, "mean_difference": -0.127, "mean_absolute_difference_as_percent_of_the_mean_size": 15.6, "mean_absolute_difference_in_changes_between_members_as_percent_of_their_mean_size": 6.7}, "PBEsol against r²SCAN": {"on_each_member's_sign": {"agree": 2, "disagree": 0, "too_close_to_tell": 1}, "on_each_pair's_order": {"agree": 3, "disagree": 0}, "mean_difference": 0.04, "mean_absolute_difference_as_percent_of_the_mean_size": 11.5, "mean_absolute_difference_in_changes_between_members_as_percent_of_their_mean_size": 10.9}}}, {"quantity": "N 1s binding energy from the Fermi level, in eV", "methods_and_checks": ["Plane-wave PAW DFT in VASP 6.6.1, as the difference of total energies with and without a core hole, corrected on a surface for the hole's periodic images. Each functional takes the same structure, which r²SCAN+rVV10 in our DFT code relaxed, mostly from a learned potential's proposal. Each element's binding energies are tied to one measured line, so the functionals' agreement on their size shows little, and it's their changes between members that test them. The runs have a frozen core, and on our test molecules r²SCAN's 2p shifts of Al, Si, P and S were on average 6 to 7% larger than all-electron PySCF's, by up to 0.6 eV, and some metals' were off by as large a share or more. A small shift whose initial- and final-state parts nearly cancel can be off by a larger one. A member with unlike atoms of an element gives the sort that its note names. Unless the quantity names an element, that atom can be of another element from one member to the next, as the one that binds comes first. Outside metals each face has its own zero, its vacuum level, so a change of binding energy between faces includes that of their potentials, and spectra wouldn't show it as it stands. Members can differ in their site and coverage, and their own records have the known errors."], "members": [{"member": "SiH3(NMe2)", "note": "1s of N in C2H8NSi, bonded to 2 C and Si, and to Mo of the surface; its sort is unchecked against measurements", "r²SCAN": 399.24, "RPBE": 399.28, "PBEsol": 399.35}, {"member": "SiH3(NiPr2)", "note": "1s of N in C6H16NSi, bonded to 2 C and Si; its own record has a doubt; its sort is unchecked against measurements. With a hole in every cell the work function is under 2 eV, so the species probably draws too many electrons.", "r²SCAN": 398.34, "RPBE": 398.41, "PBEsol": 398.47}, {"member": "SiH3(NSi2H6)", "note": "1s of N in H6NSi3, bonded to 3 Si; its sort is unchecked against measurements", "r²SCAN": 397.62, "RPBE": 397.65, "PBEsol": 397.78}], "agreement": {"margin": 0.1, "all methods": {"on_each_member's_sign": {"agree": 3, "disagree": 0}, "on_each_pair's_order": {"agree": 3, "disagree": 0}}, "RPBE against r²SCAN": {"on_each_member's_sign": {"agree": 3, "disagree": 0}, "on_each_pair's_order": {"agree": 3, "disagree": 0}, "mean_difference": 0.0467, "mean_absolute_difference_as_percent_of_the_mean_size": 0.0, "mean_absolute_difference_in_changes_between_members_as_percent_of_their_mean_size": 2.5}, "PBEsol against r²SCAN": {"on_each_member's_sign": {"agree": 3, "disagree": 0}, "on_each_pair's_order": {"agree": 3, "disagree": 0}, "mean_difference": 0.133, "mean_absolute_difference_as_percent_of_the_mean_size": 0.0, "mean_absolute_difference_in_changes_between_members_as_percent_of_their_mean_size": 3.1}}}, {"quantity": "C 1s binding energy from the Fermi level, in eV", "methods_and_checks": ["Plane-wave PAW DFT in VASP 6.6.1, as the difference of total energies with and without a core hole, corrected on a surface for the hole's periodic images. Each functional takes the same structure, which r²SCAN+rVV10 in our DFT code relaxed, mostly from a learned potential's proposal. Each element's binding energies are tied to one measured line, so the functionals' agreement on their size shows little, and it's their changes between members that test them. The runs have a frozen core, and on our test molecules r²SCAN's 2p shifts of Al, Si, P and S were on average 6 to 7% larger than all-electron PySCF's, by up to 0.6 eV, and some metals' were off by as large a share or more. A small shift whose initial- and final-state parts nearly cancel can be off by a larger one. A member with unlike atoms of an element gives the sort that its note names. Unless the quantity names an element, that atom can be of another element from one member to the next, as the one that binds comes first. Outside metals each face has its own zero, its vacuum level, so a change of binding energy between faces includes that of their potentials, and spectra wouldn't show it as it stands. Members can differ in their site and coverage, and their own records have the known errors."], "members": [{"member": "SiH3(NMe2)", "note": "1s of C in C2H8NSi, bonded to 3 H and N; its sort is unchecked against measurements", "r²SCAN": 285.79, "RPBE": 285.8, "PBEsol": 285.7}, {"member": "SiH3(NiPr2)", "note": "1s of C in C6H16NSi, bonded to H, N and 2 C; its own record has a doubt; its sort is unchecked against measurements. With a hole in every cell the work function is under 2 eV, so the species probably draws too many electrons.", "r²SCAN": 285.86, "RPBE": 285.92, "PBEsol": 285.88}], "agreement": {"margin": 0.1, "all methods": {"on_each_member's_sign": {"agree": 2, "disagree": 0}, "on_each_pair's_order": {"agree": 0, "disagree": 0, "too_close_to_tell": 1}}, "RPBE against r²SCAN": {"on_each_member's_sign": {"agree": 2, "disagree": 0}, "on_each_pair's_order": {"agree": 0, "disagree": 0, "too_close_to_tell": 1}, "mean_difference": 0.035, "mean_absolute_difference_as_percent_of_the_mean_size": 0.0, "mean_absolute_difference_in_changes_between_members_as_percent_of_their_mean_size": null}, "PBEsol against r²SCAN": {"on_each_member's_sign": {"agree": 2, "disagree": 0}, "on_each_pair's_order": {"agree": 0, "disagree": 0, "too_close_to_tell": 1}, "mean_difference": -0.035, "mean_absolute_difference_as_percent_of_the_mean_size": 0.0, "mean_absolute_difference_in_changes_between_members_as_percent_of_their_mean_size": null}}}, {"quantity": "shift from the substrate's own line, of a surface atom that the species has changed, in eV", "methods_and_checks": ["Plane-wave PAW DFT in VASP 6.6.1, as the difference of total energies with and without a core hole, corrected on a surface for the hole's periodic images. Each functional takes the same structure, which r²SCAN+rVV10 in our DFT code relaxed, mostly from a learned potential's proposal. Each element's binding energies are tied to one measured line, so the functionals' agreement on their size shows little, and it's their changes between members that test them. The runs have a frozen core, and on our test molecules r²SCAN's 2p shifts of Al, Si, P and S were on average 6 to 7% larger than all-electron PySCF's, by up to 0.6 eV, and some metals' were off by as large a share or more. A small shift whose initial- and final-state parts nearly cancel can be off by a larger one. A member with unlike atoms of an element gives the sort that its note names. Unless the quantity names an element, that atom can be of another element from one member to the next, as the one that binds comes first. Outside metals each face has its own zero, its vacuum level, so a change of binding energy between faces includes that of their potentials, and spectra wouldn't show it as it stands. Members can differ in their site and coverage, and their own records have the known errors."], "members": [{"member": "SiH3(NMe2)", "note": "3d5/2 of surface Mo bonded to O and 10 Mo, and to N of the species; its sort is unchecked against measurements", "r²SCAN": 0.0, "RPBE": -0.04, "PBEsol": -0.02}, {"member": "SiH3(NiPr2)", "note": "3d5/2 of surface Mo bonded to O, H and 10 Mo; its sort is unchecked against measurements", "r²SCAN": 0.14, "RPBE": 0.09, "PBEsol": 0.09}, {"member": "SiH3(NSi2H6)", "note": "3d5/2 of surface Mo bonded to H, O and 10 Mo, and to Si of the species; its sort is unchecked against measurements", "r²SCAN": 0.06, "RPBE": 0.04, "PBEsol": 0.02}], "agreement": {"margin": 0.1, "all methods": {"on_each_member's_sign": {"agree": 0, "disagree": 0, "too_close_to_tell": 3}, "on_each_pair's_order": {"agree": 1, "disagree": 0, "too_close_to_tell": 2}}, "RPBE against r²SCAN": {"on_each_member's_sign": {"agree": 0, "disagree": 0, "too_close_to_tell": 3}, "on_each_pair's_order": {"agree": 1, "disagree": 0, "too_close_to_tell": 2}, "mean_difference": -0.0367, "mean_absolute_difference_as_percent_of_the_mean_size": null, "mean_absolute_difference_in_changes_between_members_as_percent_of_their_mean_size": null}, "PBEsol against r²SCAN": {"on_each_member's_sign": {"agree": 0, "disagree": 0, "too_close_to_tell": 3}, "on_each_pair's_order": {"agree": 1, "disagree": 0, "too_close_to_tell": 2}, "mean_difference": -0.0367, "mean_absolute_difference_as_percent_of_the_mean_size": null, "mean_absolute_difference_in_changes_between_members_as_percent_of_their_mean_size": null}}}]}